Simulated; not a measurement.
{"formula": "Tl2CdSnSe4", "space_group": "I-42m", "property": "an insulator's quasiparticle gap, with spin–orbit coupling", "method": {"name": "G₀W₀ with spin–orbit coupling, starting from the crystal as relaxed in r²SCAN+rVV10", "program": "dft", "run_in": "G₀W₀ with spin–orbit coupling", "as_run": ["G₀W₀ from r²SCAN, by the DFT code, on the structure that r²SCAN+rVV10 relaxed in the DFT code, with the screening's full dependence on frequency and without phonons. Each band edge is then moved as spin–orbit coupling moves it in r²SCAN."], "by_quantity": ["band gap, least direct gap: G₀W₀ from r²SCAN, plus r²SCAN's shift by spin–orbit coupling"], "in_general": "One step of many-body perturbation theory corrects the band edges, usually r²SCAN's. With elements beyond Ni, each then moves as spin–orbit coupling moves it in r²SCAN. Excitons and phonons are left out. On 23 heavy-atom crystals it missed measured gaps by 0.2 eV on average and 0.9 at worst, mostly too wide. Beyond those, CsF's was 0.8 too narrow. Copper's filled d levels make gaps about 1 eV too narrow, probably partly because our basis is incomplete. The DFT code calculates the quasiparticle levels, and r²SCAN's with and without the coupling. Our own scripts extrapolate the first in plane waves and k-points, interpolate them onto the crystal's denser bands, and add the coupling's effect.", "caveats": ["No parameter was fitted to measurement, but r²SCAN is G₀W₀'s usual start here because it came nearest to measured gaps in tests, which may have included this crystal."]}, "notes": ["G₀W₀ from r²SCAN, by the DFT code, on the structure that r²SCAN+rVV10 relaxed in the DFT code, with the screening's full dependence on frequency and without phonons. Each band edge is then moved as spin–orbit coupling moves it in r²SCAN."], "values": {"band_gap_by_G₀W₀_plus_r²SCAN's_shift_by_spin–orbit_coupling_in_eV": 1.33, "least_direct_gap_by_G₀W₀_plus_r²SCAN's_shift_by_spin–orbit_coupling_in_eV": 1.33, "excess_of_the_least_direct_gap_over_the_band_gap_by_G₀W₀_plus_r²SCAN's_shift_by_spin–orbit_coupling_in_eV": 0}, "structure": {"cell": {"a": 8.045, "c": 6.885}, "sites": [["Tl", "4c", 0, 0.5, 0], ["Cd", "2a", 0, 0, 0], ["Sn", "2b", 0, 0, 0.5], ["Se", "8i", 0.1739, 0.1739, 0.2655]], "relaxed_in": "r²SCAN+rVV10", "starting_structure": "a calculated one, made by putting other elements into a structure from the Materials Project or the Crystallography Open Database and relaxing it with the learned potential PET-OMat"}, "notes_on_the_results": {"notes": ["Band gap in G₀W₀, with spin–orbit coupling: 1.33 eV, direct, at the zone-boundary point k = (1, 0, 0). Here k is in the reciprocal axes of the conventional cell. Without the coupling the band gap is 1.56 eV. The steps and the error that follow are of that gap.", "In r²SCAN without rVV10, G₀W₀'s two edge states lie 0.96 eV apart. With bare exact exchange in place of r²SCAN's exchange and correlation they would lie 5.5 eV apart, so screening takes back 4.0 eV. The quasiparticles' weights Z are 0.77 at the top and 0.81 at the bottom.", "Convergence: 64 k-points, with the screening and the empty bands cut off at 100 eV, give an unconverged 1.33 eV. Extrapolating the mesh, from 32 and 64 points, changes that by −0.02 eV. Extrapolating the basis, by runs with harder PAW files and cutoffs of up to 260 eV on a coarser mesh, and by a remainder that is fitted to higher cutoffs in small cells, changes it by +0.25 eV. The numerical error is about ±0.06 eV, mostly from the basis."], "on_the_method": {"caveats": ["The numerical error is about ±0.06 eV, mostly from the basis."], "uncertainty_of_the_calculation": {"band gap": "0.06 eV"}}}, "run_times": {"this_calculation": ["G₀W₀@r²SCAN quasiparticle energies with their ground state, 4 runs (8 atoms): from 17 s (4 k-points, 568 bands, 100 eV screening cutoff) to 64 s (32 k-points, 568 bands, 100 eV screening cutoff) on 4 vCPUs (AMD EPYC), summing to 2.9 min.", "G₀W₀@r²SCAN quasiparticle energies with their ground state, 2 runs (8 atoms): 55 s (4×4×4 k-mesh, 568 bands, 100 eV screening cutoff) and 79 s (4 k-points, 2,195 bands, 260 eV screening cutoff) on 16 vCPUs (AMD EPYC).", "r²SCAN single point, 2 runs (8 atoms): 10 s (45 k-points) and 12 s (192 k-points) on 4 vCPUs (AMD EPYC).", "r²SCAN single point with band energies, 2 runs (8 atoms, 5×5×5 k-mesh): 12 s (bands at 3 k-points) and 16 s (bands at 59 k-points) on 4 vCPUs (AMD EPYC).", "r²SCAN+SOC single point with band energies (8 atoms, 4×4×4 k-mesh, with a search for the band edges over many further k-points): 25 s on 16 vCPUs (AMD EPYC).", "Together these used 57 vCPU-minutes."]}}